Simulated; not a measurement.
{"formula": "V2AlC", "space_group": "P6_3/mmc", "property": "relaxed structure and ground state", "method": {"name": "HSEsol", "program": "dft", "in_general": "The crystal is relaxed with density functional theory in a plane-wave PAW code, using HSEsol, a hybrid of PBEsol with a quarter of exact exchange at short range, with spin. DFT starts from a learned potential's guess (PET-MAD or PET-OMat) where that lies near the starting structure, and from the starting structure too where the guess goes far. A few collinear magnetic orders are tried wherever a moment survives, and the relaxation keeps the starting symmetry unless such an order lowers it. All this is at 0 K, for perfectly ordered crystals, without zero-point energy, spin–orbit coupling, a Hubbard U or long-range dispersion forces. Here r²SCAN relaxes each crystal first and searches its magnetic orders. HSEsol then relaxes it again on a coarser k-mesh, and its energy is corrected to the usual mesh by the change that r²SCAN shows between the two. In HSE06, where we tested it, that leaves an error of about 2 meV per atom in an insulator, and up to 20 in a metal. Where both functionals give a crystal no moments and a gap of over 0.15 eV, and r²SCAN shows that the coarser mesh displaces its structure, that is corrected in the same way.", "caveats": ["HSEsol keeps HSE06's screening length, which HSE06's authors chose partly by its agreement with 13 solids' measured band gaps."]}, "notes": ["HSEsol began from r²SCAN's result, and ran on a coarser k-mesh. Its energy is corrected to the usual mesh by the change that r²SCAN shows between the two, which in a metal leaves it uncertain by 5 to 20 meV per atom."], "caution": "Some of these results are doubtful; see the notes after them.", "structure": {"cell": {"a": 2.857, "c": 12.918}, "sites": [["V", "4f", "1/3", "2/3", 0.5848], ["Al", "2c", "1/3", "2/3", 0.25], ["C", "2a", 0, 0, 0]], "relaxed_in": "HSEsol", "starting_structure": "a calculated one from the Materials Project", "before_relaxation": {"space_group": "P6_3/mmc", "cell": {"a": 2.888, "c": 13.105}, "sites": [["V", "4f", "1/3", "2/3", 0.5864], ["Al", "2c", "1/3", "2/3", 0.25], ["C", "2a", 0, 0, 0]]}}, "values": {"volume_Å3_per_atom": 11.41, "density_g_per_cm3": 5.13, "formation_energy_eV_per_atom": -0.654, "band_gap_eV": 0.0, "magnetic_order": "none"}, "notes_on_the_results": {"notes": ["Relaxed V₂AlC: space group P6_3/mmc, 8 atoms in the primitive cell, 11.41 Å³ per atom, 5.13 g/cm³", "Neighbours: V has 3 C at 1.98 Å, 3 Al at 2.70 Å and 9 V (3 at 2.74 and 6 at 2.86 Å). Al has 6 V at 2.70 Å and 6 Al at 2.86 Å [anticuboctahedron]. C has 6 V at 1.98 Å [CV₆ octahedron].", "Formation energy: −0.654 eV per atom, from bcc V (space group Im-3m, ferromagnetic in the lowest state that our search found in HSEsol, unlike the real metal), fcc Al (space group Fm-3m) and graphite (space group P6_3/mmc).", "Magnetism: no moments. No lower state with moments came from a search in r²SCAN, or from a start with high spins in HSEsol.", "A second start, with a U on the open shells, didn't converge in at least one of the states that were compared. So a lower state may have been missed, which can lie 0.2 eV per atom below this one.", "r²SCAN had relaxed the crystal to 11.82 Å³ per atom.", "Band gap (HSEsol): none, so it is a metal."]}, "run_times": {"this_calculation": ["r²SCAN single point, 13 runs: from 6 s (8 atoms, 432 k-points, spin-polarised, light settings) to 14 s (16 atoms, 216 k-points, spin-polarised, light settings) on 4 vCPUs, summing to 2.1 min.", "r²SCAN relaxation, 2 runs (8 atoms): 13 s (1,156 k-points, 5 steps) and 20 s (507 k-points, 6 steps) on 4 vCPUs (Intel Xeon).", "HSEsol single point, 2 runs (8 atoms, 162 k-points): 24 s and 2.1 min (spin-polarised) on 16 vCPUs (AMD EPYC).", "HSEsol single point, with its SCF unconverged, 2 runs (8 atoms, 162 k-points, spin-polarised): 36 to 38 s each on 16 vCPUs.", "HSEsol relaxation (8 atoms, 162 k-points, 5 steps): 62 s on 16 vCPUs (AMD EPYC).", "Together these used 87 vCPU-minutes."]}}